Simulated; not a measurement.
{"formula": "MnIr5", "space_group": "Amm2", "property": "Bader charges", "method": {"name": "r²SCAN, with Bader's analysis of the density", "program": "our DFT code", "known_error": "In our tests on over 100 crystals, our DFT code's and VASP's mean charges of an element differed by 0.01 e in the median, and by about 0.3 e at most, in perchlorates, where our DFT code's match a calculation with all the electrons."}, "notes": ["Sites are numbered by element in the order of the structure's list, and are given only where an element's atoms differ by 0.05 e or more.", "A Bader charge is not an oxidation state: in a salt it's usually smaller, and in an alloy it also counts how the atoms share the space.", "Our own script averages the atoms' charges, and gives any maximum of the density on a bond between two like atoms of a non-metal or metalloid to those atoms.", "Electrons between the atoms, as in an electride, count as an atom's unless the density has a maximum there.", "The values leave out spin–orbit coupling.", "The remaining notes are on the crystal's structure and ground state.", "r²SCAN can give a metal moments that are too large, or that the real one lacks, and can choose the wrong order."], "caution": "The crystal's structure or ground state is in some doubt; see the notes after the results.", "values": {"mean_charges_e": {"Mn": 0.92, "Ir": -0.18}, "charges_of_unlike_sites_e": {"Ir1": -0.17, "Ir2": -0.19, "Ir3": -0.16, "Ir4": -0.35, "Ir5": -0.05}, "mean_basin_volumes_Å3": {"Mn": 9.4, "Ir": 15.0}}, "structure": {"cell": {"a": 4.37, "b": 2.732, "c": 14.127}, "sites": [["Mn", "2a", 0, 0, 0], ["Ir", "2a", 0, 0, 0.3354], ["Ir", "2a", 0, 0, 0.6638], ["Ir", "2b", 0.5, 0, 0.1106], ["Ir", "2b", 0.5, 0, 0.4466], ["Ir", "2b", 0.5, 0, 0.78]], "relaxed_in": "r²SCAN", "starting_structure": "a calculated one from the Alexandria database"}, "ground_state": {"method": "r²SCAN", "program": "our DFT code", "energy_above_hull_meV_per_atom": 76, "magnetic_order": "antiferromagnetic"}, "notes_on_the_results": {"notes": ["The remaining notes are on the crystal's structure and ground state.", "Another structure of this formula, one from Alexandria in space group P2/m, lies 58 meV per atom below the crystal."]}, "run_times": {"this_property": ["Our DFT code, r²SCAN single point with Bader charges (12 atoms, 540 k-points, spin-polarised): 61 s on 16 vCPUs (AMD EPYC)."]}}